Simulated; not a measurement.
{"formula": "Ba2PrOsO6", "space_group": "Fm-3m", "property": "effective masses", "method": {"name": "r²SCAN without spin–orbit coupling or phonons, as the bare bands' conductivity masses, averaged over each edge's carriers at 300 K", "program": "Our DFT code and BoltzTraP2 26.3.1", "known_error": "We have no test on magnets, whose masses depend strongly on the functional."}, "notes": ["The distance to the next band is the least at one k-point, among the states within 0.1 eV of the edge.", "The masses are averaged over magnetic domains.", "Spin–orbit coupling on its heavy atoms can change the masses markedly.", "Real 4f levels, which are left out, can lie within the gap, and then take the place of a band edge.", "The moments are held in their order, which a real crystal may have lost at 300 K. Another order, even of nearly the same energy, can halve or double a heavy mass.", "The remaining notes are on the crystal's structure and ground state.", "Pr is calculated as trivalent, with its 4f electrons held in the core, so their moment and levels are left out. Its PAW file is pslibrary's, regenerated with an added f projector that was set by agreement with VASP.", "Pr's filled 4f level can really lie above the anions' bands, and narrow the gap greatly.", "The ground state's values with spin–orbit coupling are our DFT code's without it, plus the changes that VASP finds in r²SCAN, since our DFT code can't add it with our PAW files that hold 4f electrons in the core.", "The magnetic orders were compared without spin–orbit coupling, which is strong on Os, and can change which is lowest.", "r²SCAN can choose the wrong magnetic order, or give one to a crystal that really has none."], "caution": "Some of these results are doubtful; see the notes after them.", "values": {"electron_mass_mₑ": 0.71, "electron_density_of_states_mass_mₑ": 1.4, "effective_density_of_conduction_states_at_300_K_per_cm3": 4.1e+19, "distance_to_the_next_conduction_band_of_its_spin_eV": 0.63, "hole_mass_mₑ": 2.2, "hole_density_of_states_mass_mₑ": 3.3, "effective_density_of_valence_states_at_300_K_per_cm3": 1.5e+20, "distance_to_the_next_valence_band_of_its_spin_eV": 0.3}, "structure": {"cell": {"a": 8.575}, "sites": [["Ba", "8c", 0.25, 0.25, 0.25], ["Pr", "4a", 0, 0, 0], ["Os", "4b", 0.5, 0.5, 0.5], ["O", "24e", 0.2716, 0, 0]], "relaxed_in": "r²SCAN", "starting_structure": "a calculated one from the Open Quantum Materials Database"}, "ground_state": {"method": "r²SCAN", "program": "our DFT code", "energy_above_hull_meV_per_atom": 0, "magnetic_order_without_4f_moments": "antiferromagnetic"}, "notes_on_the_results": {"notes": ["The gap of these bands, 0.73 eV, is well under HSE06's, 1.88, so their edges may be other states than the real ones, or have other shapes.", "The magnetic cell is twice as large as the crystal's primitive cell. That folds the bands, so the next band can be the same one, brought from another wavevector.", "The remaining notes are on the crystal's structure and ground state.", "Without a U, the gap in r²SCAN of a compound with moments on an open d shell can be several times too narrow."]}, "run_times": {"this_property": ["Our DFT code, r²SCAN single point with band energies, 5 runs (20 atoms, 108 k-points, spin-polarised): from 15 s (bands at 30 k-points) to 67 s (bands at 320 k-points) on 16 vCPUs (Intel Xeon), summing to 3.5 min.", "BoltzTraP2, band interpolation and Boltzmann transport (20 atoms, 8 bands, 327 irreducible k-points): 4 s on 4 vCPUs (AMD EPYC).", "Together these used 56 vCPU-minutes."]}}